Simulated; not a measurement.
{"material": "amorphous SiO₂/largely crystalline HfO₂ with an oxide layer of 75% Zr and 25% Ge", "family": "dipole layers between amorphous silica and largely crystalline hafnia", "design": {"dopant": "Zr", "codopant": "Ge", "share": 25}, "added_cations_1e14_per_cm2": {"Ge": 1.81, "Zr": 5.44}, "method": "Learned potentials made this structure. NEP89 quenched the two films, and PET-MAD relaxed them, and then, with every mass set to 25 u, melted the middle of the stack at 5000 K, held it at 3200 K for 4.5 ps, cooled it to 1400 K in 9 ps and then to 100 K, and relaxed it. r²SCAN at 500 eV (PAW, Γ point, dipole correction) then relaxed it for up to 12 steps, towards 0.12 eV/Å. Atoms tagged 0 stayed where the potentials put them, and those tagged 2 moved as one body. The undoped stacks' and crystalline oxides' values were calculated beforehand in the DFT code, with the same PAW files. A threshold shift is the vacuum step of a blank, which is the same stack with a layer of HfO₂, less this stack's.", "check_against_measurements": "This method missed its check: for six elements, differences between mean shifts were 0.32 V off, where 0.25 was allowed and predicting no change gives 0.44. That supports a large change's direction, and not its size. The other quantities are unchecked. No measured shift was compared for Ge. No measured shift was compared for Zr.", "limits": "There is no silicon channel, gate metal or fixed charge, and the layer was put at the interface by hand. The potentials have no explicit long-range electrostatics. PET-MAD's energies favour large dipoles more than r²SCAN's do, so it probably exaggerates differences between layers. The slab's free faces can set its gap. The melt's height is fixed by an assumed volume for each oxide, which the added thickness mostly repeats.", "note": "This is one small glass. Its step scatters from glass to glass by 0.6 to 1.2 V, depending on the layer, so only the mean of many is a prediction. A state's shares are as the DFT code divides it among the atoms, and another division would give other shares.", "zero_of_the_shifts": "The blank only adds HfO₂ to HfO₂, which should shift nothing, yet its vacuum step lies 0.26 ± 0.05 V from that of the stack with no layer, for an unknown cause. So the zero of these shifts is unsure by about that much, and those from the blank were mostly more negative than the measured ones. This layer's mean shift is negative from the blank and positive from the stack with no layer, so the calculation doesn't show which way it moves a threshold.", "threshold_shift_of_all_cells_V": {"mean": -0.097, "standard_error": 0.07, "cells": 127, "mean_from_the_stack_with_no_layer": 0.168}, "r2SCAN": {"vacuum_step_hafnia_less_silica_eV": -1.328, "slab_gap_eV": 4.272, "highest_filled_state_shares": {"O": 0.95, "Si": 0.0, "Hf": 0.05, "Ge": 0.0, "Zr": 0.0}, "lowest_empty_state_shares": {"O": 0.37, "Si": 0.01, "Hf": 0.18, "Ge": 0.01, "Zr": 0.44}, "threshold_shift_V": 0.226, "largest_force_left_eV_per_angstrom": 0.116, "dopants": {"Ge": {"effective_coordination_number": 3.96, "oxygen_bond_angstrom": 1.757, "share_of_its_oxygens_on_Si": 0.75, "share_of_its_oxygens_on_Hf": 0.12}, "Zr": {"effective_coordination_number": 4.79, "oxygen_bond_angstrom": 2.073, "share_of_its_oxygens_on_Si": 0.48, "share_of_its_oxygens_on_Hf": 0.44}}, "Si_O_Si_bridges": 40, "oxygens_on_one_Si": 16, "O_O_bonds": 0}, "structure_from_the_learned_potentials": {"cell_angstrom": [10.5, 10.5, 29.0], "elements": "O Si O Si O O Si Si O Si O Si O O O O Si O O O O Si Si O O O Si O O O O O Si O O O O Si O O O O Si O O Si Si Si O O O Si O O Si O O O O O O Si Si O O O O O Si Si Si Si O O O O O Hf O Hf O Hf O O O O Hf O O O Hf O O O Hf Hf O O O O O Hf O O O Hf O O O O O Hf Hf Hf Hf Hf Hf O O Hf O O O O Hf Hf O Hf O O Hf O Hf O O O O Hf Hf Hf O O O O Ge O O O Zr Zr O O O O Zr Zr O O O O Zr O O Ge O O Zr O", "tags": "110001111000001110101000011001101010100010010100000011001001111111111100121211121111221212211211111221221222122112122122212212122222111122121211111111111111111111111111", "positions_angstrom": [[1.06, 0.052, 15.287], [9.981, 7.149, 13.651], [5.775, 4.204, 5.482], [0.482, 7.724, 6.125], [7.397, 4.171, 7.492], [0.687, 4.037, 11.549], [7.569, 3.05, 11.07], [3.71, 6.413, 11.616], [6.472, 8.282, 12.617], [7.151, 4.893, 6.045], [1.87, 5.605, 8.361], [2.647, 4.184, 8.371], [4.549, 8.046, 6.383], [10.038, 4.964, 7.357], [6.972, 2.719, 9.602], [7.361, 7.676, 9.757], [5.797, 7.198, 9.758], [0.224, 9.252, 5.581], [4.866, 8.554, 9.817], [6.677, 8.81, 7.496], [4.671, 3.984, 13.952], [1.114, 0.074, 6.034], [10.056, 5.0, 5.726], [2.691, 8.866, 8.286], [0.391, 0.531, 7.402], [9.64, 6.272, 12.315], [2.263, 3.666, 11.343], [0.072, 7.45, 7.701], [1.223, 1.496, 5.252], [10.264, 5.918, 9.875], [2.89, 10.233, 10.506], [8.544, 4.627, 5.221], [3.26, 8.79, 9.823], [0.797, 4.043, 5.245], [4.79, 0.481, 12.249], [3.434, 2.932, 5.537], [6.923, 10.187, 9.883], [5.918, 7.465, 7.014], [4.088, 4.281, 7.636], [10.306, 6.548, 5.243], [4.13, 6.991, 13.077], [8.363, 1.619, 7.587], [0.286, 5.98, 8.381], [8.685, 4.193, 10.987], [2.669, 10.062, 6.087], [4.114, 7.635, 16.005], [9.507, 0.617, 8.209], [7.537, 9.067, 8.842], [5.611, 6.534, 8.307], [2.092, 7.518, 6.073], [8.942, 9.605, 8.314], [4.738, 3.371, 6.439], [8.203, 1.655, 11.696], [9.889, 1.002, 9.794], [7.131, 2.637, 7.976], [1.788, 3.089, 7.499], [0.588, 6.217, 14.364], [5.706, 2.26, 7.21], [6.842, 6.506, 6.077], [3.5, 9.076, 15.495], [2.793, 7.494, 10.764], [9.499, 0.647, 11.341], [6.262, 3.898, 13.717], [5.516, 4.494, 16.472], [6.458, 3.507, 12.137], [5.173, 6.19, 10.866], [6.607, 0.328, 14.031], [2.748, 3.558, 9.82], [3.226, 0.633, 11.826], [9.977, 5.114, 11.243], [1.808, 2.898, 5.861], [3.081, 8.616, 6.721], [9.307, 8.022, 19.483], [2.076, 9.025, 23.775], [9.083, 5.47, 20.036], [5.576, 9.023, 23.771], [7.752, 7.867, 17.509], [0.548, 6.944, 19.726], [2.219, 7.964, 19.542], [3.827, 2.625, 23.337], [0.314, 2.97, 18.189], [3.686, 1.457, 19.622], [5.627, 2.675, 19.733], [3.773, 5.397, 18.392], [3.829, 4.095, 21.946], [7.328, 4.093, 21.955], [5.49, 4.244, 18.47], [2.085, 6.582, 23.719], [2.038, 5.452, 20.196], [0.326, 4.098, 21.958], [7.325, 2.621, 23.341], [8.8, 9.751, 11.713], [5.357, 0.177, 20.03], [9.075, 6.581, 23.726], [3.933, 6.933, 19.646], [0.352, 1.479, 19.664], [3.524, 0.033, 18.059], [8.791, 0.057, 16.269], [0.519, 5.594, 18.203], [2.08, 3.773, 23.767], [7.33, 1.368, 21.755], [5.374, 9.637, 18.251], [3.834, 6.623, 21.761], [0.318, 1.372, 21.76], [8.712, 7.307, 14.666], [5.579, 5.212, 22.243], [0.324, 9.343, 21.961], [7.329, 6.621, 21.764], [7.285, 5.391, 18.167], [3.824, 9.343, 21.954], [9.074, 3.772, 23.775], [9.147, 4.148, 18.365], [2.07, 4.116, 18.556], [3.827, 7.874, 23.348], [1.847, 9.79, 16.929], [0.326, 7.876, 23.354], [9.076, 5.213, 22.251], [2.034, 0.298, 20.196], [5.577, 1.329, 23.707], [7.326, 7.873, 23.351], [3.825, 1.368, 21.755], [9.119, 0.208, 19.994], [7.328, 9.34, 21.957], [5.577, 6.579, 23.72], [9.006, 9.59, 18.085], [0.324, 2.625, 23.345], [7.603, 2.673, 17.747], [5.577, 10.457, 22.238], [0.328, 6.624, 21.769], [9.074, 9.024, 23.779], [2.074, 10.46, 22.244], [5.573, 3.771, 23.768], [7.475, 6.864, 19.568], [5.756, 8.052, 19.61], [5.628, 7.45, 15.304], [1.014, 8.02, 16.945], [2.074, 1.333, 23.712], [9.074, 10.46, 22.245], [7.387, 1.627, 19.64], [2.079, 5.214, 22.245], [0.379, 0.036, 18.097], [9.072, 1.33, 23.718], [3.15, 6.4, 15.742], [5.658, 5.535, 20.118], [0.886, 10.154, 13.611], [7.12, 2.956, 14.71], [5.681, 0.086, 16.383], [0.224, 8.572, 13.334], [6.849, 10.127, 11.943], [3.851, 3.696, 15.752], [3.848, 1.739, 15.203], [3.002, 5.001, 11.894], [0.215, 0.803, 12.428], [2.698, 2.184, 11.888], [1.129, 6.093, 16.196], [7.699, 6.325, 16.124], [1.985, 4.233, 16.406], [7.247, 0.022, 18.354], [2.096, 2.728, 19.972], [2.612, 10.328, 13.136], [7.318, 1.235, 15.936], [9.021, 2.757, 19.923], [6.766, 5.532, 13.903], [5.814, 7.004, 13.565], [4.375, 7.899, 17.59], [3.771, 2.912, 17.951], [4.607, 0.14, 14.522], [9.239, 5.19, 16.455]]}, "structure_after_r2SCAN": {"cell_angstrom": [10.5, 10.5, 29.0], "elements": "O Si O Si O O Si Si O Si O Si O O O O Si O O O O Si Si O O O Si O O O O O Si O O O O Si O O O O Si O O Si Si Si O O O Si O O Si O O O O O O Si Si O O O O O Si Si Si Si O O O O O Hf O Hf O Hf O O O O Hf O O O Hf O O O Hf Hf O O O O O Hf O O O Hf O O O O O Hf Hf Hf Hf Hf Hf O O Hf O O O O Hf Hf O Hf O O Hf O Hf O O O O Hf Hf Hf O O O O Ge O O O Zr Zr O O O O Zr Zr O O O O Zr O O Ge O O Zr O", "tags": "110001111000001110101000011001101010100010010100000011001001111111111100121211121111221212211211111221221222122112122122212212122222111122121211111111111111111111111111", "positions_angstrom": [[1.183, -0.041, 15.249], [10.01, 7.186, 13.525], [5.775, 4.204, 5.482], [0.482, 7.724, 6.125], [7.397, 4.171, 7.492], [0.666, 4.047, 11.54], [7.596, 3.047, 11.015], [3.683, 6.431, 11.587], [6.476, 8.286, 12.481], [7.151, 4.893, 6.045], [1.87, 5.605, 8.361], [2.647, 4.184, 8.371], [4.549, 8.046, 6.383], [10.038, 4.964, 7.357], [6.953, 2.694, 9.583], [7.353, 7.685, 9.756], [5.789, 7.211, 9.753], [0.224, 9.252, 5.581], [4.86, 8.565, 9.812], [6.677, 8.81, 7.496], [4.727, 4.104, 13.805], [1.114, 0.074, 6.034], [10.056, 5.0, 5.726], [2.691, 8.866, 8.286], [0.391, 0.531, 7.402], [9.562, 6.282, 12.248], [2.24, 3.685, 11.328], [0.072, 7.45, 7.701], [1.223, 1.496, 5.252], [10.275, 5.943, 9.869], [2.876, 10.266, 10.453], [8.544, 4.627, 5.221], [3.256, 8.808, 9.812], [0.797, 4.043, 5.245], [4.799, 0.526, 12.15], [3.434, 2.932, 5.537], [6.909, 10.222, 9.821], [5.918, 7.465, 7.014], [4.088, 4.281, 7.636], [10.306, 6.548, 5.243], [4.143, 7.019, 13.029], [8.363, 1.619, 7.587], [0.286, 5.98, 8.381], [8.698, 4.189, 10.884], [2.669, 10.062, 6.087], [4.178, 7.625, 15.834], [9.507, 0.617, 8.209], [7.537, 9.067, 8.842], [5.611, 6.534, 8.307], [2.092, 7.518, 6.073], [8.942, 9.605, 8.314], [4.738, 3.371, 6.439], [8.244, 1.679, 11.661], [9.919, 1.016, 9.777], [7.131, 2.637, 7.976], [1.788, 3.089, 7.499], [0.672, 6.256, 14.146], [5.706, 2.26, 7.21], [6.842, 6.506, 6.077], [3.543, 9.061, 15.349], [2.774, 7.52, 10.746], [9.526, 0.661, 11.321], [6.317, 3.942, 13.606], [5.678, 4.653, 16.252], [6.469, 3.524, 12.04], [5.155, 6.196, 10.85], [6.647, 0.361, 13.877], [2.746, 3.556, 9.816], [3.23, 0.672, 11.76], [9.961, 5.118, 11.209], [1.808, 2.898, 5.861], [3.081, 8.616, 6.721], [9.423, 8.078, 19.223], [2.225, 9.109, 23.526], [9.224, 5.547, 19.822], [5.726, 9.107, 23.522], [7.758, 7.949, 17.313], [0.662, 7.014, 19.46], [2.334, 8.037, 19.191], [3.976, 2.71, 23.089], [0.447, 2.987, 17.974], [3.848, 1.501, 19.375], [5.746, 2.735, 19.553], [3.93, 5.394, 18.149], [3.978, 4.179, 21.698], [7.478, 4.178, 21.707], [5.694, 4.271, 18.248], [2.234, 6.666, 23.471], [2.217, 5.564, 19.942], [0.475, 4.182, 21.71], [7.475, 2.705, 23.093], [8.813, 9.764, 11.647], [5.559, 0.242, 19.785], [9.225, 6.665, 23.478], [4.034, 6.947, 19.391], [0.488, 1.514, 19.421], [3.69, 0.028, 17.876], [8.92, 0.116, 16.002], [0.616, 5.562, 18.036], [2.229, 3.858, 23.518], [7.48, 1.453, 21.507], [5.539, 9.639, 18.043], [3.984, 6.707, 21.512], [0.468, 1.456, 21.512], [8.774, 7.368, 14.566], [5.728, 5.296, 21.995], [0.473, 9.428, 21.713], [7.478, 6.706, 21.516], [7.454, 5.46, 17.961], [3.974, 9.427, 21.706], [9.224, 3.856, 23.526], [9.293, 4.204, 18.178], [2.217, 4.153, 18.348], [3.977, 7.958, 23.099], [1.977, 9.655, 16.88], [0.475, 7.961, 23.106], [9.226, 5.297, 22.002], [2.177, 0.353, 19.945], [5.727, 1.413, 23.458], [7.476, 7.958, 23.103], [3.974, 1.452, 21.507], [9.221, 0.266, 19.737], [7.478, 9.425, 21.708], [5.727, 6.663, 23.472], [9.119, 9.639, 17.817], [0.474, 2.709, 23.096], [7.631, 2.794, 17.573], [5.727, 10.541, 21.989], [0.478, 6.708, 21.521], [9.224, 9.109, 23.53], [2.224, 10.545, 21.995], [5.723, 3.855, 23.519], [7.594, 6.942, 19.352], [5.871, 8.096, 19.427], [5.693, 7.457, 15.154], [0.95, 7.965, 16.826], [2.224, 1.417, 23.463], [9.224, 10.545, 21.996], [7.504, 1.68, 19.402], [2.229, 5.298, 21.996], [0.496, 0.04, 17.904], [9.222, 1.414, 23.47], [3.182, 6.407, 15.621], [5.804, 5.584, 19.866], [0.93, 10.151, 13.568], [7.162, 2.983, 14.582], [5.752, 0.042, 16.165], [0.26, 8.6, 13.183], [6.865, 10.146, 11.873], [3.958, 3.806, 15.61], [3.989, 1.839, 15.034], [2.967, 5.029, 11.866], [0.216, 0.823, 12.436], [2.675, 2.207, 11.878], [1.115, 6.057, 15.998], [7.733, 6.323, 15.952], [2.052, 4.236, 16.212], [7.38, 0.142, 18.026], [2.255, 2.776, 19.741], [2.644, 10.345, 13.066], [7.376, 1.224, 15.753], [9.145, 2.816, 19.695], [6.858, 5.563, 13.759], [5.852, 7.001, 13.424], [4.464, 7.914, 17.411], [3.946, 2.944, 17.713], [4.619, 0.177, 14.39], [9.37, 5.255, 16.244]]}, "run_times": ["melt and quench of 2 cells with the learned potential PET-MAD, 64 runs (168 atoms): 2,061 to 4,903 s each on 4 vCPUs (AMD EPYC, Intel Xeon).", "r²SCAN relaxation, 128 runs (168 atoms): 101 to 600 s each on 16 vCPUs (AMD EPYC, Intel Xeon).", "HSE06 single point, 4 runs (168 atoms): 434 to 776 s each on 16 vCPUs (AMD EPYC, Intel Xeon)."]}